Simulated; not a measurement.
{"series": "O₂ molecules in amorphous In–Ga–Zn oxide (In:Ga:Zn = 1:2:1)", "what_changes": "the site", "about": "These values are gathered from the members' own records, and the series may have further members that aren't given here. A pair of members is compared in the methods that have both. The methods disagree on it if two put it in opposite orders, each by more than any stated margin, and it's otherwise too close to tell if one is within that margin. Signs are counted likewise. A percentage is null where the mean size is within the margin. Agreement between methods doesn't show that they're right.", "quantities": [{"quantity": "the barrier of the lowest hop found at charge 0 (O₂ moves to another place), in eV", "methods_and_checks": ["Plane-wave PAW DFT in our DFT code, in periodic amorphous cells of about 72 metal atoms that a learned potential quenched and r²SCAN relaxed. r²SCAN found the structures, and the hybrids are single points there. DD-PBE0 has 1/ε∞ of exact exchange, and HISS is a double range-separated hybrid. Each site is an O that was chosen beside its cell's widest void. \"HSE06, relaxed\" is no single point, but has each structure converged again in HSE06. At each charge DFT relaxed starting structures about the site. Where a first round of those gave a form of the wanted sort, with an even number of electrons, a learned potential proposed more. The lowest form of that sort was taken, which needn't be the lowest in the cell. Where hops were searched, it then settled, step by step, into any lower minimum that it reaches with its charge kept, either over less than 0.2 eV or, if that minimum is no hop away, by a way no higher than its lowest hop. The film wasn't annealed about it. The two added O stay bonded: as a molecule at 0, a superoxide at −1 and a peroxide at −2. Unlike other even forms, the molecule was relaxed with spin, as a triplet, and has to keep at least 1.4 of its spin of 2 on its own atoms. Two separate added O may lie lower, and so may the charge −4, as two oxide ions. The first starts lay within about 3.5 Å of the chosen O, and were followed wherever they relaxed to. No dispersion correction was added, which would lower a molecule's energy in the film. Its turning and rattling are treated as harmonic vibrations, which is crude in a wide void. A hop moves the defect by over 1.5 Å, or changes which anions are bonded to each other. It keeps its charge all the way, and in r²SCAN has a barrier back of at least 0.15 eV. Ways on which the charge leaves for a band weren't aimed at, and don't count. A hop may only cross the void that it's in, and leaving that can take several times as much, so the lowest doesn't show how mobile it is. It starts beside its cell's widest void, so the barriers to leaving that are probably higher than those between narrower places. Only the triplet's moves to other voids were aimed at, and at most sites only to those in which the molecule has at least 1.6 of its spin. That shuts out narrow voids, and any where it shares its spin with the film's O. A way counts if it keeps 1.4 at every minimum, though it may have less at a saddle. Splitting, or bonding to the film's O as a singlet, may be easier. A hop's barrier is r²SCAN's highest saddle over the start, with no zero-point energy or correction for images. Where it has several, those within 0.1 eV of that one were tested too, and some lower ones, as where its prefactor is large. Its rate adds the waiting time over any of them that lengthens the wait by a quarter or more in some method. An untested one may still be the slowest. A rate is along that one way, and counts no time in any minimum but the start. A hop's end may fall further. A single hop may be undone, so these aren't the activation energies of diffusion. A hop is a site's lowest of its sort in r²SCAN, even where the defect would sooner ionise. A site has no value where none of that sort was converged, and may have none where its search suggests a lower one, so those that have one needn't be typical. Nor has it one in a method in which the hop is shallow, with a filled level at its start or a counted saddle over the conduction edge or within 0.3 eV of it. Of a site's hops that end with the same sort of bonds among anions, only the lowest counts, and none does where a lower way was left unjoined. At 14 sites of seven such defects in two compositions, r²SCAN's search was repeated with about twice the starts and paths. Two, of F and Cl in an O's place, found lower starts and hadn't ended. Of the others' 14 lowest barriers, eight stayed within 0.05 eV, and six fell, by 3 to 23%, so a lower hop is often missed. Converged again in cells four times as large, in r²SCAN at the lower cutoff, 13 barriers moved by 0.06 eV (root mean square; 4% of their mean), and one of them by about 20%. Another, which moves 26 atoms, didn't converge there. At the same structures, 94 r²SCAN barriers, none of them O₂'s, differed in VASP by 0.05 eV (root mean square; 4% of their mean), and the oxide ion's by 9%. Against the RPA at the same structures, 131 barriers of F, Cl, N₂ and the oxide ion differed by 8% in r²SCAN, 4% in HSE06, 5% in DD-PBE0 and 14% in HISS (root mean squares, over their mean of 1.3 eV). These defects' prefactors weren't tested, and nor was the harmonic approximation. We know of no measured barrier or rate that is surely this defect's, so these values are unchecked."], "members": [{"member": "cell 1, site 104", "note": "With electrons at the conduction edge, in some method it may sooner change its charge.", "r²SCAN": 2.15, "HSE06": 2.42, "DD-PBE0": 2.46, "HISS": 2.59, "HSE06, relaxed": 2.39}, {"member": "cell 3, site 139", "note": "It starts from a lower form than the first search's, into which it settled. With electrons at the conduction edge, in some method it may sooner change its charge.", "r²SCAN": 1.56, "HSE06": 1.71, "DD-PBE0": 1.73, "HISS": 1.77, "HSE06, relaxed": 1.69}, {"member": "cell 4, site 139", "note": "With electrons at the conduction edge, in some method it may sooner change its charge.", "r²SCAN": 2.17, "HSE06": 2.17, "DD-PBE0": 2.13, "HISS": 2.13, "HSE06, relaxed": 2.18}, {"member": "cell 5, site 112", "note": "With electrons at the conduction edge, in some method it may sooner change its charge.", "r²SCAN": 1.25, "HSE06": 1.27, "DD-PBE0": 1.23, "HISS": 1.18, "HSE06, relaxed": 1.28}, {"member": "cell 6, site 122", "note": "With electrons at the conduction edge, in some method it may sooner change its charge.", "r²SCAN": 2.51, "HSE06": 2.71, "DD-PBE0": 2.74, "HISS": 2.95, "HSE06, relaxed": 2.69}, {"member": "cell 7, site 85", "note": "With electrons at the conduction edge, in some method it may sooner change its charge.", "r²SCAN": 0.64, "HSE06": 0.69, "DD-PBE0": 0.71, "HISS": 0.75}, {"member": "cell 8, site 106", "note": "With electrons at the conduction edge, in some method it may sooner change its charge.", "r²SCAN": 3.15, "HSE06": 3.4, "DD-PBE0": 3.41, "HISS": 3.51, "HSE06, relaxed": 3.38}]}, {"quantity": "the level (0/−2) from the conduction edge, in eV", "methods_and_checks": ["Plane-wave PAW DFT in our DFT code, in periodic amorphous cells of about 72 metal atoms that a learned potential quenched and r²SCAN relaxed. r²SCAN found the structures, and the hybrids are single points there. DD-PBE0 has 1/ε∞ of exact exchange, and HISS is a double range-separated hybrid. Each site is an O that was chosen beside its cell's widest void. \"HSE06, relaxed\" is no single point, but has each structure converged again in HSE06. At each charge DFT relaxed starting structures about the site. Where a first round of those gave a form of the wanted sort, with an even number of electrons, a learned potential proposed more. The lowest form of that sort was taken, which needn't be the lowest in the cell. Where hops were searched, it then settled, step by step, into any lower minimum that it reaches with its charge kept, either over less than 0.2 eV or, if that minimum is no hop away, by a way no higher than its lowest hop. The film wasn't annealed about it. The two added O stay bonded: as a molecule at 0, a superoxide at −1 and a peroxide at −2. Unlike other even forms, the molecule was relaxed with spin, as a triplet, and has to keep at least 1.4 of its spin of 2 on its own atoms. Two separate added O may lie lower, and so may the charge −4, as two oxide ions. The first starts lay within about 3.5 Å of the chosen O, and were followed wherever they relaxed to. No dispersion correction was added, which would lower a molecule's energy in the film. Its turning and rattling are treated as harmonic vibrations, which is crude in a wide void. A formation energy has the Fermi level at the same method's conduction edge, counts O from ½O₂ at rest, and has Kumagai and Oba's correction for a charge's images. A level (q/q′) is the Fermi level at which those charges' lowest forms tie. Unless they say otherwise, levels are counted from the same method's conduction edge in the perfect cell, with its atoms at rest, so a positive one is in the band. The valence edge is that cell's highest filled level, and a level under it means that the holes would rather be in the band. Two charges' forms may lie at different places, and what is calculated from both then includes the energy of that move. A site that has no such form, as one that traps nothing, has no value. At 30 sites of ten such defects in three compositions, r²SCAN's search was repeated with up to twice the starts and other random shakes. Of their 55 forms, 51 kept their energy within 0.05 eV. The other four differed by 0.3 to 0.5 eV (20 to 35% of r²SCAN's mean gap), two each way, so a search can miss a lower form. In cells four times as large, relaxed again in r²SCAN at the lower cutoff and with no new search, 55 formation energies moved by 0.13 eV, and 39 levels by 0.12 (root mean squares; both about 9% of that gap). Those of charged added O, of two holes and of two trapped electrons moved by up to 0.5. At the same structures, 16 r²SCAN levels differed in VASP by 0.04 eV, and 47 formation energies by 0.08 (root mean squares; 3 and 6% of that gap). From each method's conduction edge, 27 two-electron levels of added O, and of N, F or Cl in an O's place, lay on average 0.60 eV higher in r²SCAN than in the RPA with G₀W₀'s edge, and 0.42 higher in HSE06 (20 and 14% of G₀W₀'s gap). DD-PBE0's and HISS's differed from the RPA's by 2 and 4% of it (root mean squares). No energy or level of this defect in an amorphous film was compared with a measurement, so those and their trends with composition are unchecked. We found no sound measured energy of a peroxide of In, Ga or Zn. In crystals, the enthalpies of making Li₂O₂, SrO₂ and BaO₂ from their metals' oxides and O₂ were compared with measured ones, at 298 K and with r²SCAN's harmonic modes. HSE06's were too high by 0.29 eV for each added O (a root mean square; 49% of their size), which misses our bar of 0.2 eV, DD-PBE0's by 49%, HISS's by 41% and r²SCAN's by 27%. HSE06's changes between metals were off by 17% of the measured changes, within our bar of 50%. HSE06's gap of amorphous InGaZnO₄ is 21% under measured ones, and DD-PBE0's and HISS's are 8 to 9% over."], "members": [{"member": "cell 1, site 104", "r²SCAN": -0.42, "HSE06": -0.59, "DD-PBE0": -1.03, "HISS": -0.98, "HSE06, relaxed": -0.62}, {"member": "cell 2, site 126", "r²SCAN": -0.71, "HSE06": -0.86, "DD-PBE0": -1.3, "HISS": -1.27, "HSE06, relaxed": -0.9}, {"member": "cell 3, site 139", "note": "A form of it settled lower while its hops were searched.", "r²SCAN": -0.46, "HSE06": -0.67, "DD-PBE0": -1.11, "HISS": -1.11, "HSE06, relaxed": -0.71}, {"member": "cell 4, site 139", "r²SCAN": -0.34, "HSE06": -0.58, "DD-PBE0": -1.03, "HISS": -1.03, "HSE06, relaxed": -0.61}, {"member": "cell 5, site 112", "note": "Its charges' forms lie 3.8 Å apart.", "r²SCAN": -0.67, "HSE06": -0.94, "DD-PBE0": -1.41, "HISS": -1.42, "HSE06, relaxed": -0.96}, {"member": "cell 6, site 122", "note": "One of its forms is shallow in r²SCAN.", "r²SCAN": -0.26, "HSE06": -0.47, "DD-PBE0": -0.93, "HSE06, relaxed": -0.52}, {"member": "cell 7, site 85", "r²SCAN": -0.52, "HSE06": -0.75, "DD-PBE0": -1.19, "HISS": -1.13, "HSE06, relaxed": -0.78}, {"member": "cell 8, site 106", "note": "Its charges' forms lie 5.6 Å apart.", "r²SCAN": -0.21, "HSE06": -0.39, "DD-PBE0": -0.85, "HISS": -0.86, "HSE06, relaxed": -0.42}]}, {"quantity": "the level (0/−1) from the conduction edge, in eV", "methods_and_checks": ["Plane-wave PAW DFT in our DFT code, in periodic amorphous cells of about 72 metal atoms that a learned potential quenched and r²SCAN relaxed. r²SCAN found the structures, and the hybrids are single points there. DD-PBE0 has 1/ε∞ of exact exchange, and HISS is a double range-separated hybrid. Each site is an O that was chosen beside its cell's widest void. \"HSE06, relaxed\" is no single point, but has each structure converged again in HSE06. At each charge DFT relaxed starting structures about the site. Where a first round of those gave a form of the wanted sort, with an even number of electrons, a learned potential proposed more. The lowest form of that sort was taken, which needn't be the lowest in the cell. Where hops were searched, it then settled, step by step, into any lower minimum that it reaches with its charge kept, either over less than 0.2 eV or, if that minimum is no hop away, by a way no higher than its lowest hop. The film wasn't annealed about it. The two added O stay bonded: as a molecule at 0, a superoxide at −1 and a peroxide at −2. Unlike other even forms, the molecule was relaxed with spin, as a triplet, and has to keep at least 1.4 of its spin of 2 on its own atoms. Two separate added O may lie lower, and so may the charge −4, as two oxide ions. The first starts lay within about 3.5 Å of the chosen O, and were followed wherever they relaxed to. No dispersion correction was added, which would lower a molecule's energy in the film. Its turning and rattling are treated as harmonic vibrations, which is crude in a wide void. A formation energy has the Fermi level at the same method's conduction edge, counts O from ½O₂ at rest, and has Kumagai and Oba's correction for a charge's images. A level (q/q′) is the Fermi level at which those charges' lowest forms tie. Unless they say otherwise, levels are counted from the same method's conduction edge in the perfect cell, with its atoms at rest, so a positive one is in the band. The valence edge is that cell's highest filled level, and a level under it means that the holes would rather be in the band. Two charges' forms may lie at different places, and what is calculated from both then includes the energy of that move. A site that has no such form, as one that traps nothing, has no value. At 30 sites of ten such defects in three compositions, r²SCAN's search was repeated with up to twice the starts and other random shakes. Of their 55 forms, 51 kept their energy within 0.05 eV. The other four differed by 0.3 to 0.5 eV (20 to 35% of r²SCAN's mean gap), two each way, so a search can miss a lower form. In cells four times as large, relaxed again in r²SCAN at the lower cutoff and with no new search, 55 formation energies moved by 0.13 eV, and 39 levels by 0.12 (root mean squares; both about 9% of that gap). Those of charged added O, of two holes and of two trapped electrons moved by up to 0.5. At the same structures, 16 r²SCAN levels differed in VASP by 0.04 eV, and 47 formation energies by 0.08 (root mean squares; 3 and 6% of that gap). From each method's conduction edge, 27 two-electron levels of added O, and of N, F or Cl in an O's place, lay on average 0.60 eV higher in r²SCAN than in the RPA with G₀W₀'s edge, and 0.42 higher in HSE06 (20 and 14% of G₀W₀'s gap). DD-PBE0's and HISS's differed from the RPA's by 2 and 4% of it (root mean squares). No energy or level of this defect in an amorphous film was compared with a measurement, so those and their trends with composition are unchecked. We found no sound measured energy of a peroxide of In, Ga or Zn. In crystals, the enthalpies of making Li₂O₂, SrO₂ and BaO₂ from their metals' oxides and O₂ were compared with measured ones, at 298 K and with r²SCAN's harmonic modes. HSE06's were too high by 0.29 eV for each added O (a root mean square; 49% of their size), which misses our bar of 0.2 eV, DD-PBE0's by 49%, HISS's by 41% and r²SCAN's by 27%. HSE06's changes between metals were off by 17% of the measured changes, within our bar of 50%. HSE06's gap of amorphous InGaZnO₄ is 21% under measured ones, and DD-PBE0's and HISS's are 8 to 9% over."], "members": [{"member": "cell 1, site 104", "r²SCAN": -0.56, "HSE06": -0.79, "DD-PBE0": -1.23, "HISS": -1.19, "HSE06, relaxed": -0.81}, {"member": "cell 2, site 126", "r²SCAN": -0.54, "HSE06": -0.76, "DD-PBE0": -1.2, "HISS": -1.17, "HSE06, relaxed": -0.79}, {"member": "cell 3, site 139", "note": "A form of it settled lower while its hops were searched.", "r²SCAN": -0.83, "HSE06": -1.14, "DD-PBE0": -1.6, "HISS": -1.63, "HSE06, relaxed": -1.16}, {"member": "cell 4, site 139", "r²SCAN": -0.29, "HSE06": -0.55, "DD-PBE0": -1.0, "HISS": -1.0, "HSE06, relaxed": -0.59}, {"member": "cell 5, site 112", "note": "Its charges' forms lie 3.9 Å apart.", "r²SCAN": -1.11, "HSE06": -1.4, "DD-PBE0": -1.87, "HISS": -1.88, "HSE06, relaxed": -1.41}, {"member": "cell 6, site 122", "note": "Its charges' forms lie 6.1 Å apart.", "r²SCAN": -0.52, "HSE06": -0.71, "DD-PBE0": -1.16, "HSE06, relaxed": -0.75}, {"member": "cell 7, site 85", "r²SCAN": -0.65, "HSE06": -0.82, "DD-PBE0": -1.23, "HISS": -1.1, "HSE06, relaxed": -0.85}, {"member": "cell 8, site 106", "r²SCAN": -0.34, "HSE06": -0.57, "DD-PBE0": -1.01, "HISS": -0.97, "HSE06, relaxed": -0.59}]}, {"quantity": "the level (−1/−2) from the conduction edge, in eV", "methods_and_checks": ["Plane-wave PAW DFT in our DFT code, in periodic amorphous cells of about 72 metal atoms that a learned potential quenched and r²SCAN relaxed. r²SCAN found the structures, and the hybrids are single points there. DD-PBE0 has 1/ε∞ of exact exchange, and HISS is a double range-separated hybrid. Each site is an O that was chosen beside its cell's widest void. \"HSE06, relaxed\" is no single point, but has each structure converged again in HSE06. At each charge DFT relaxed starting structures about the site. Where a first round of those gave a form of the wanted sort, with an even number of electrons, a learned potential proposed more. The lowest form of that sort was taken, which needn't be the lowest in the cell. Where hops were searched, it then settled, step by step, into any lower minimum that it reaches with its charge kept, either over less than 0.2 eV or, if that minimum is no hop away, by a way no higher than its lowest hop. The film wasn't annealed about it. The two added O stay bonded: as a molecule at 0, a superoxide at −1 and a peroxide at −2. Unlike other even forms, the molecule was relaxed with spin, as a triplet, and has to keep at least 1.4 of its spin of 2 on its own atoms. Two separate added O may lie lower, and so may the charge −4, as two oxide ions. The first starts lay within about 3.5 Å of the chosen O, and were followed wherever they relaxed to. No dispersion correction was added, which would lower a molecule's energy in the film. Its turning and rattling are treated as harmonic vibrations, which is crude in a wide void. A formation energy has the Fermi level at the same method's conduction edge, counts O from ½O₂ at rest, and has Kumagai and Oba's correction for a charge's images. A level (q/q′) is the Fermi level at which those charges' lowest forms tie. Unless they say otherwise, levels are counted from the same method's conduction edge in the perfect cell, with its atoms at rest, so a positive one is in the band. The valence edge is that cell's highest filled level, and a level under it means that the holes would rather be in the band. Two charges' forms may lie at different places, and what is calculated from both then includes the energy of that move. A site that has no such form, as one that traps nothing, has no value. At 30 sites of ten such defects in three compositions, r²SCAN's search was repeated with up to twice the starts and other random shakes. Of their 55 forms, 51 kept their energy within 0.05 eV. The other four differed by 0.3 to 0.5 eV (20 to 35% of r²SCAN's mean gap), two each way, so a search can miss a lower form. In cells four times as large, relaxed again in r²SCAN at the lower cutoff and with no new search, 55 formation energies moved by 0.13 eV, and 39 levels by 0.12 (root mean squares; both about 9% of that gap). Those of charged added O, of two holes and of two trapped electrons moved by up to 0.5. At the same structures, 16 r²SCAN levels differed in VASP by 0.04 eV, and 47 formation energies by 0.08 (root mean squares; 3 and 6% of that gap). From each method's conduction edge, 27 two-electron levels of added O, and of N, F or Cl in an O's place, lay on average 0.60 eV higher in r²SCAN than in the RPA with G₀W₀'s edge, and 0.42 higher in HSE06 (20 and 14% of G₀W₀'s gap). DD-PBE0's and HISS's differed from the RPA's by 2 and 4% of it (root mean squares). No energy or level of this defect in an amorphous film was compared with a measurement, so those and their trends with composition are unchecked. We found no sound measured energy of a peroxide of In, Ga or Zn. In crystals, the enthalpies of making Li₂O₂, SrO₂ and BaO₂ from their metals' oxides and O₂ were compared with measured ones, at 298 K and with r²SCAN's harmonic modes. HSE06's were too high by 0.29 eV for each added O (a root mean square; 49% of their size), which misses our bar of 0.2 eV, DD-PBE0's by 49%, HISS's by 41% and r²SCAN's by 27%. HSE06's changes between metals were off by 17% of the measured changes, within our bar of 50%. HSE06's gap of amorphous InGaZnO₄ is 21% under measured ones, and DD-PBE0's and HISS's are 8 to 9% over."], "members": [{"member": "cell 1, site 104", "r²SCAN": -0.27, "HSE06": -0.4, "DD-PBE0": -0.83, "HISS": -0.76, "HSE06, relaxed": -0.43}, {"member": "cell 2, site 126", "r²SCAN": -0.87, "HSE06": -0.96, "DD-PBE0": -1.39, "HISS": -1.36, "HSE06, relaxed": -1.0}, {"member": "cell 3, site 139", "r²SCAN": -0.09, "HSE06": -0.2, "DD-PBE0": -0.63, "HISS": -0.59, "HSE06, relaxed": -0.26}, {"member": "cell 4, site 139", "r²SCAN": -0.4, "HSE06": -0.61, "DD-PBE0": -1.06, "HISS": -1.06, "HSE06, relaxed": -0.63}, {"member": "cell 5, site 112", "r²SCAN": -0.23, "HSE06": -0.49, "DD-PBE0": -0.94, "HISS": -0.96, "HSE06, relaxed": -0.51}, {"member": "cell 6, site 122", "note": "Its charges' forms lie 7.4 Å apart. One of its forms is shallow in r²SCAN.", "r²SCAN": 0.0, "HSE06": -0.23, "DD-PBE0": -0.69, "HISS": -0.69, "HSE06, relaxed": -0.28}, {"member": "cell 7, site 85", "r²SCAN": -0.39, "HSE06": -0.68, "HISS": -1.17, "HSE06, relaxed": -0.71}, {"member": "cell 8, site 106", "note": "Its charges' forms lie 5.9 Å apart.", "r²SCAN": -0.08, "HSE06": -0.21, "DD-PBE0": -0.69, "HISS": -0.76, "HSE06, relaxed": -0.25}]}, {"quantity": "the correlation energy U, which is the second electron's level less the first's, in eV"}, {"quantity": "the formation energy at charge 0, in eV", "methods_and_checks": ["Plane-wave PAW DFT in our DFT code, in periodic amorphous cells of about 72 metal atoms that a learned potential quenched and r²SCAN relaxed. r²SCAN found the structures, and the hybrids are single points there. DD-PBE0 has 1/ε∞ of exact exchange, and HISS is a double range-separated hybrid. Each site is an O that was chosen beside its cell's widest void. \"HSE06, relaxed\" is no single point, but has each structure converged again in HSE06. At each charge DFT relaxed starting structures about the site. Where a first round of those gave a form of the wanted sort, with an even number of electrons, a learned potential proposed more. The lowest form of that sort was taken, which needn't be the lowest in the cell. Where hops were searched, it then settled, step by step, into any lower minimum that it reaches with its charge kept, either over less than 0.2 eV or, if that minimum is no hop away, by a way no higher than its lowest hop. The film wasn't annealed about it. The two added O stay bonded: as a molecule at 0, a superoxide at −1 and a peroxide at −2. Unlike other even forms, the molecule was relaxed with spin, as a triplet, and has to keep at least 1.4 of its spin of 2 on its own atoms. Two separate added O may lie lower, and so may the charge −4, as two oxide ions. The first starts lay within about 3.5 Å of the chosen O, and were followed wherever they relaxed to. No dispersion correction was added, which would lower a molecule's energy in the film. Its turning and rattling are treated as harmonic vibrations, which is crude in a wide void. A formation energy has the Fermi level at the same method's conduction edge, counts O from ½O₂ at rest, and has Kumagai and Oba's correction for a charge's images. A level (q/q′) is the Fermi level at which those charges' lowest forms tie. Unless they say otherwise, levels are counted from the same method's conduction edge in the perfect cell, with its atoms at rest, so a positive one is in the band. The valence edge is that cell's highest filled level, and a level under it means that the holes would rather be in the band. Two charges' forms may lie at different places, and what is calculated from both then includes the energy of that move. A site that has no such form, as one that traps nothing, has no value. At 30 sites of ten such defects in three compositions, r²SCAN's search was repeated with up to twice the starts and other random shakes. Of their 55 forms, 51 kept their energy within 0.05 eV. The other four differed by 0.3 to 0.5 eV (20 to 35% of r²SCAN's mean gap), two each way, so a search can miss a lower form. In cells four times as large, relaxed again in r²SCAN at the lower cutoff and with no new search, 55 formation energies moved by 0.13 eV, and 39 levels by 0.12 (root mean squares; both about 9% of that gap). Those of charged added O, of two holes and of two trapped electrons moved by up to 0.5. At the same structures, 16 r²SCAN levels differed in VASP by 0.04 eV, and 47 formation energies by 0.08 (root mean squares; 3 and 6% of that gap). From each method's conduction edge, 27 two-electron levels of added O, and of N, F or Cl in an O's place, lay on average 0.60 eV higher in r²SCAN than in the RPA with G₀W₀'s edge, and 0.42 higher in HSE06 (20 and 14% of G₀W₀'s gap). DD-PBE0's and HISS's differed from the RPA's by 2 and 4% of it (root mean squares). No energy or level of this defect in an amorphous film was compared with a measurement, so those and their trends with composition are unchecked. We found no sound measured energy of a peroxide of In, Ga or Zn. In crystals, the enthalpies of making Li₂O₂, SrO₂ and BaO₂ from their metals' oxides and O₂ were compared with measured ones, at 298 K and with r²SCAN's harmonic modes. HSE06's were too high by 0.29 eV for each added O (a root mean square; 49% of their size), which misses our bar of 0.2 eV, DD-PBE0's by 49%, HISS's by 41% and r²SCAN's by 27%. HSE06's changes between metals were off by 17% of the measured changes, within our bar of 50%. HSE06's gap of amorphous InGaZnO₄ is 21% under measured ones, and DD-PBE0's and HISS's are 8 to 9% over."], "members": [{"member": "cell 1, site 104", "r²SCAN": 0.61, "HSE06": 1.04, "DD-PBE0": 1.02, "HISS": 0.97, "HSE06, relaxed": 1.03}, {"member": "cell 2, site 126", "r²SCAN": 0.39, "HSE06": 0.83, "DD-PBE0": 0.81, "HISS": 0.74, "HSE06, relaxed": 0.81}, {"member": "cell 3, site 139", "note": "A form of it settled lower while its hops were searched.", "r²SCAN": 0.99, "HSE06": 1.46, "DD-PBE0": 1.42, "HISS": 1.38, "HSE06, relaxed": 1.43}, {"member": "cell 4, site 139", "r²SCAN": 0.22, "DD-PBE0": 0.64, "HISS": 0.58, "HSE06, relaxed": 0.65}, {"member": "cell 5, site 112", "r²SCAN": 0.29, "HSE06": 0.74, "DD-PBE0": 0.72, "HSE06, relaxed": 0.71}, {"member": "cell 6, site 122", "r²SCAN": 0.27, "HSE06": 0.65, "DD-PBE0": 0.63, "HISS": 0.57, "HSE06, relaxed": 0.65}, {"member": "cell 7, site 85", "r²SCAN": 0.83, "HSE06": 1.24, "DD-PBE0": 1.18, "HISS": 1.04, "HSE06, relaxed": 1.21}, {"member": "cell 8, site 106", "r²SCAN": 0.2, "HSE06": 0.56, "DD-PBE0": 0.54, "HISS": 0.49, "HSE06, relaxed": 0.55}]}, {"quantity": "the formation energy at charge −1, in eV", "methods_and_checks": ["Plane-wave PAW DFT in our DFT code, in periodic amorphous cells of about 72 metal atoms that a learned potential quenched and r²SCAN relaxed. r²SCAN found the structures, and the hybrids are single points there. DD-PBE0 has 1/ε∞ of exact exchange, and HISS is a double range-separated hybrid. Each site is an O that was chosen beside its cell's widest void. \"HSE06, relaxed\" is no single point, but has each structure converged again in HSE06. At each charge DFT relaxed starting structures about the site. Where a first round of those gave a form of the wanted sort, with an even number of electrons, a learned potential proposed more. The lowest form of that sort was taken, which needn't be the lowest in the cell. Where hops were searched, it then settled, step by step, into any lower minimum that it reaches with its charge kept, either over less than 0.2 eV or, if that minimum is no hop away, by a way no higher than its lowest hop. The film wasn't annealed about it. The two added O stay bonded: as a molecule at 0, a superoxide at −1 and a peroxide at −2. Unlike other even forms, the molecule was relaxed with spin, as a triplet, and has to keep at least 1.4 of its spin of 2 on its own atoms. Two separate added O may lie lower, and so may the charge −4, as two oxide ions. The first starts lay within about 3.5 Å of the chosen O, and were followed wherever they relaxed to. No dispersion correction was added, which would lower a molecule's energy in the film. Its turning and rattling are treated as harmonic vibrations, which is crude in a wide void. A formation energy has the Fermi level at the same method's conduction edge, counts O from ½O₂ at rest, and has Kumagai and Oba's correction for a charge's images. A level (q/q′) is the Fermi level at which those charges' lowest forms tie. Unless they say otherwise, levels are counted from the same method's conduction edge in the perfect cell, with its atoms at rest, so a positive one is in the band. The valence edge is that cell's highest filled level, and a level under it means that the holes would rather be in the band. Two charges' forms may lie at different places, and what is calculated from both then includes the energy of that move. A site that has no such form, as one that traps nothing, has no value. At 30 sites of ten such defects in three compositions, r²SCAN's search was repeated with up to twice the starts and other random shakes. Of their 55 forms, 51 kept their energy within 0.05 eV. The other four differed by 0.3 to 0.5 eV (20 to 35% of r²SCAN's mean gap), two each way, so a search can miss a lower form. In cells four times as large, relaxed again in r²SCAN at the lower cutoff and with no new search, 55 formation energies moved by 0.13 eV, and 39 levels by 0.12 (root mean squares; both about 9% of that gap). Those of charged added O, of two holes and of two trapped electrons moved by up to 0.5. At the same structures, 16 r²SCAN levels differed in VASP by 0.04 eV, and 47 formation energies by 0.08 (root mean squares; 3 and 6% of that gap). From each method's conduction edge, 27 two-electron levels of added O, and of N, F or Cl in an O's place, lay on average 0.60 eV higher in r²SCAN than in the RPA with G₀W₀'s edge, and 0.42 higher in HSE06 (20 and 14% of G₀W₀'s gap). DD-PBE0's and HISS's differed from the RPA's by 2 and 4% of it (root mean squares). No energy or level of this defect in an amorphous film was compared with a measurement, so those and their trends with composition are unchecked. We found no sound measured energy of a peroxide of In, Ga or Zn. In crystals, the enthalpies of making Li₂O₂, SrO₂ and BaO₂ from their metals' oxides and O₂ were compared with measured ones, at 298 K and with r²SCAN's harmonic modes. HSE06's were too high by 0.29 eV for each added O (a root mean square; 49% of their size), which misses our bar of 0.2 eV, DD-PBE0's by 49%, HISS's by 41% and r²SCAN's by 27%. HSE06's changes between metals were off by 17% of the measured changes, within our bar of 50%. HSE06's gap of amorphous InGaZnO₄ is 21% under measured ones, and DD-PBE0's and HISS's are 8 to 9% over."], "members": [{"member": "cell 1, site 104", "r²SCAN": 0.05, "HSE06": 0.26, "DD-PBE0": -0.21, "HISS": -0.22, "HSE06, relaxed": 0.22}, {"member": "cell 2, site 126", "r²SCAN": -0.15, "HSE06": 0.07, "DD-PBE0": -0.4, "HISS": -0.43, "HSE06, relaxed": 0.01}, {"member": "cell 3, site 139", "r²SCAN": 0.17, "HSE06": 0.33, "DD-PBE0": -0.17, "HISS": -0.25, "HSE06, relaxed": 0.28}, {"member": "cell 4, site 139", "r²SCAN": -0.07, "HSE06": 0.12, "DD-PBE0": -0.36, "HISS": -0.41, "HSE06, relaxed": 0.06}, {"member": "cell 5, site 112", "r²SCAN": -0.82, "HSE06, relaxed": -0.7}, {"member": "cell 6, site 122", "r²SCAN": -0.25, "HSE06": -0.06, "DD-PBE0": -0.54, "HISS": -0.59, "HSE06, relaxed": -0.11}, {"member": "cell 7, site 85", "r²SCAN": 0.17, "HSE06": 0.42, "DD-PBE0": -0.05, "HISS": -0.06, "HSE06, relaxed": 0.36}, {"member": "cell 8, site 106", "r²SCAN": -0.14, "HSE06": -0.01, "DD-PBE0": -0.47, "HISS": -0.48, "HSE06, relaxed": -0.03}]}, {"quantity": "the formation energy at charge −2, in eV", "methods_and_checks": ["Plane-wave PAW DFT in our DFT code, in periodic amorphous cells of about 72 metal atoms that a learned potential quenched and r²SCAN relaxed. r²SCAN found the structures, and the hybrids are single points there. DD-PBE0 has 1/ε∞ of exact exchange, and HISS is a double range-separated hybrid. Each site is an O that was chosen beside its cell's widest void. \"HSE06, relaxed\" is no single point, but has each structure converged again in HSE06. At each charge DFT relaxed starting structures about the site. Where a first round of those gave a form of the wanted sort, with an even number of electrons, a learned potential proposed more. The lowest form of that sort was taken, which needn't be the lowest in the cell. Where hops were searched, it then settled, step by step, into any lower minimum that it reaches with its charge kept, either over less than 0.2 eV or, if that minimum is no hop away, by a way no higher than its lowest hop. The film wasn't annealed about it. The two added O stay bonded: as a molecule at 0, a superoxide at −1 and a peroxide at −2. Unlike other even forms, the molecule was relaxed with spin, as a triplet, and has to keep at least 1.4 of its spin of 2 on its own atoms. Two separate added O may lie lower, and so may the charge −4, as two oxide ions. The first starts lay within about 3.5 Å of the chosen O, and were followed wherever they relaxed to. No dispersion correction was added, which would lower a molecule's energy in the film. Its turning and rattling are treated as harmonic vibrations, which is crude in a wide void. A formation energy has the Fermi level at the same method's conduction edge, counts O from ½O₂ at rest, and has Kumagai and Oba's correction for a charge's images. A level (q/q′) is the Fermi level at which those charges' lowest forms tie. Unless they say otherwise, levels are counted from the same method's conduction edge in the perfect cell, with its atoms at rest, so a positive one is in the band. The valence edge is that cell's highest filled level, and a level under it means that the holes would rather be in the band. Two charges' forms may lie at different places, and what is calculated from both then includes the energy of that move. A site that has no such form, as one that traps nothing, has no value. At 30 sites of ten such defects in three compositions, r²SCAN's search was repeated with up to twice the starts and other random shakes. Of their 55 forms, 51 kept their energy within 0.05 eV. The other four differed by 0.3 to 0.5 eV (20 to 35% of r²SCAN's mean gap), two each way, so a search can miss a lower form. In cells four times as large, relaxed again in r²SCAN at the lower cutoff and with no new search, 55 formation energies moved by 0.13 eV, and 39 levels by 0.12 (root mean squares; both about 9% of that gap). Those of charged added O, of two holes and of two trapped electrons moved by up to 0.5. At the same structures, 16 r²SCAN levels differed in VASP by 0.04 eV, and 47 formation energies by 0.08 (root mean squares; 3 and 6% of that gap). From each method's conduction edge, 27 two-electron levels of added O, and of N, F or Cl in an O's place, lay on average 0.60 eV higher in r²SCAN than in the RPA with G₀W₀'s edge, and 0.42 higher in HSE06 (20 and 14% of G₀W₀'s gap). DD-PBE0's and HISS's differed from the RPA's by 2 and 4% of it (root mean squares). No energy or level of this defect in an amorphous film was compared with a measurement, so those and their trends with composition are unchecked. We found no sound measured energy of a peroxide of In, Ga or Zn. In crystals, the enthalpies of making Li₂O₂, SrO₂ and BaO₂ from their metals' oxides and O₂ were compared with measured ones, at 298 K and with r²SCAN's harmonic modes. HSE06's were too high by 0.29 eV for each added O (a root mean square; 49% of their size), which misses our bar of 0.2 eV, DD-PBE0's by 49%, HISS's by 41% and r²SCAN's by 27%. HSE06's changes between metals were off by 17% of the measured changes, within our bar of 50%. HSE06's gap of amorphous InGaZnO₄ is 21% under measured ones, and DD-PBE0's and HISS's are 8 to 9% over."], "members": [{"member": "cell 1, site 104", "r²SCAN": -0.22, "HSE06": -0.14, "DD-PBE0": -1.03, "HISS": -0.98, "HSE06, relaxed": -0.22}, {"member": "cell 2, site 126", "r²SCAN": -1.02, "HSE06": -0.89, "DD-PBE0": -1.78, "HISS": -1.79, "HSE06, relaxed": -0.98}, {"member": "cell 3, site 139", "r²SCAN": 0.08, "HSE06": 0.12, "DD-PBE0": -0.8, "HISS": -0.84, "HSE06, relaxed": 0.01}, {"member": "cell 4, site 139", "r²SCAN": -0.47, "HSE06": -0.49, "DD-PBE0": -1.41, "HISS": -1.47, "HSE06, relaxed": -0.57}, {"member": "cell 5, site 112", "r²SCAN": -1.05, "DD-PBE0": -2.09, "HISS": -2.18}, {"member": "cell 6, site 122", "note": "One of its forms is shallow in r²SCAN.", "r²SCAN": -0.25, "HSE06": -0.3, "DD-PBE0": -1.23, "HISS": -1.27, "HSE06, relaxed": -0.39}, {"member": "cell 7, site 85", "r²SCAN": -0.22, "HSE06": -0.26, "DD-PBE0": -1.2, "HSE06, relaxed": -0.35}, {"member": "cell 8, site 106", "r²SCAN": -0.22, "HSE06": -0.22, "DD-PBE0": -1.16, "HISS": -1.24, "HSE06, relaxed": -0.28}]}]}